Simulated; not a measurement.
{"material": "amorphous Ti₀.₈Zr₀.₂O₂ on Si₃Ge", "family": "amorphous insulators on silicon, germanium and other cubic channels", "design": {"channel": "Si3Ge", "host": "Ti", "guest": "Zr", "share": 0.2, "nitrogen": 0}, "what": "one periodic stack of amorphous Ti₀.₈Zr₀.₂O₂ and Si₃Ge(001), with two interfaces", "formula": "Ti32Zr8Ge24O96Si64", "method": "A stack is periodic, with two abrupt interfaces on Si₃Ge(001), and has no native oxide, interlayer, hydrogen or fixed charge. The insulator has just enough extra anions to take the electrons of the faces' cut bonds. The channel is an unstrained, ordered cell of eight atoms, and not a random alloy. The insulator was melted and quenched between the faces by the learned potential PET-MAD, with every mass set to 25 u, under restraints that keep the channel whole, its back bonds free of anions, the anions apart and the film unpolarised. Then r²SCAN relaxed it for up to about eight steps at one k-point, with the channel's inner planes held, and lined up the two sides by the potentials at their atoms. The insulator's edges are medians over 6 cells of the glass alone, which PET-MAD quenched and r²SCAN relaxed. They are from PBE0 with 1/ε∞ of exact exchange, in one snapshot of PET-MAD's zero-point and 300 K vibrations. The channel's edges are HSE06's at r²SCAN's lattice, with the valence edge raised as spin–orbit coupling raises r²SCAN's. The code is our DFT code, but for the channel's lattice and spin–orbit shift and the glass's ε∞, which are VASP's.", "check_against_measurements": {"summary": "This method failed its check, against internal photoemission from one group on 12 channels and photoemission from seven groups on silicon. Between channels, a change in the insulator's conduction edge over the channel's valence edge was 0.68 eV off (root mean square), where 0.5 was allowed and predicting no change gives 0.70. A change of insulator was 0.69 eV off for electrons, against 0.64, and 0.87 for holes, against 0.92. Without silica, both were about twice as far off as predicting no change. Against internal photoemission, the conduction edges of insulators other than silica lay 0.5 eV too low on silicon, on average, and 0.5 eV too high on germanium. Barriers for holes were 0.7 eV too high on average, and Al₂O₃'s and HfO₂'s on silicon 0.9 to 2.3 eV too high. Nine of the alloy channels weren't compared, SiGe among them. The channel's gap, which the barrier for electrons subtracts, is unchecked, as are the density, the permittivity and the bonds.", "properties": {}}, "caveats": ["The potential feels no long-range field, and it sets where the ions near the interface end up, and so the interface's dipole. Melting eight pairs again in r²SCAN moved their mean barriers by up to 0.7 eV, and the standard errors leave that out.", "A stack has a gap if r²SCAN gives it over 0.3 eV at its one k-point. The others are averaged in, and the mean is unsound if they are the majority.", "By our own rule, a cell is partly crystallised if its cations' strongest Bragg peak is over half a perfect crystal's. Glassy ones have 0.15 to 0.4 of it, and some lie between.", "The hybrid's gaps of these glasses can miss those of real films by about 2 eV either way. Silica's is 9.9 eV against a measured 8.9 (Afanas'ev and Stesmans, 2000)."], "against_photoemission": "This very pair wasn't compared. In the check's TiO₂ on Si, the barrier for holes is 1.13 eV above one group's measured value. This design may miss by another amount.", "this_stack": {"electron_barrier_ev": 0.531, "hole_barrier_ev": 3.334, "r2scan_gap_at_one_k_point_ev": 0.44}, "mean_of_all_stacks": {"electron_barrier_ev": 0.273, "hole_barrier_ev": 3.592, "percent_with_a_gap": 50.0}, "partly_crystallised": false, "strongest_bragg_peak_of_the_cations": 0.262, "mean_atom_of_the_channel_faces": {"bonds_to_insulator_anions": 2.0, "bonds_to_insulator_cations": 0.0, "bonds_along_the_face": 0.0, "share_with_under_four_bonds": 0.0}, "largest_force_left_ev_angstrom": 0.087, "quench_ps": 13.8, "structure_from_learned_potential": {"lattice_angstrom": [[10.99, 0.0, 0.0], [0.0, 10.99, 0.0], [0.0, 0.0, 32.329]], "sites_fractional": [["Si", 0.0144, 0.0273, 0.4342], ["Si", 0.2345, 0.2177, 0.4282], ["Si", 0.9858, 0.4877, 0.4259], ["Si", 0.2788, 0.773, 0.4261], ["Si", 0.474, 0.9788, 0.4187], ["Si", 0.7872, 0.2743, 0.4272], ["Si", 0.5294, 0.5256, 0.4309], ["Si", 0.7272, 0.733, 0.4232], ["Ge", 0.1298, 0.371, 0.3867], ["Si", 0.3685, 0.1233, 0.3803], ["Ge", 0.1178, 0.8755, 0.389], ["Si", 0.3849, 0.627, 0.3854], ["Ge", 0.6273, 0.3735, 0.3874], ["Si", 0.884, 0.1276, 0.3851], ["Ge", 0.6194, 0.8686, 0.38], ["Si", 0.8749, 0.6264, 0.3835], ["Si", 0.0028, 0.2511, 0.3408], ["Ge", 0.2426, 0.9956, 0.3399], ["Si", 0.9997, 0.7514, 0.3421], ["Ge", 0.2542, 0.5009, 0.3426], ["Si", 0.5002, 0.2511, 0.3418], ["Ge", 0.7533, 0.0029, 0.3416], ["Si", 0.4967, 0.7459, 0.3382], ["Ge", 0.7501, 0.499, 0.3406], ["Si", 0.1236, 0.1264, 0.2975], ["Si", 0.3764, 0.3736, 0.2975], ["Si", 0.1236, 0.6264, 0.2975], ["Si", 0.3764, 0.8736, 0.2975], ["Si", 0.6236, 0.1264, 0.2975], ["Si", 0.8764, 0.3736, 0.2975], ["Si", 0.6236, 0.6264, 0.2975], ["Si", 0.8764, 0.8736, 0.2975], ["Si", 0.9986, 0.0014, 0.2559], ["Si", 0.2514, 0.2486, 0.2559], ["Si", 0.9986, 0.5014, 0.2559], ["Si", 0.2514, 0.7486, 0.2559], ["Si", 0.4986, 0.0014, 0.2559], ["Si", 0.7514, 0.2486, 0.2559], ["Si", 0.4986, 0.5014, 0.2559], ["Si", 0.7514, 0.7486, 0.2559], ["Ge", 0.1236, 0.3736, 0.2134], ["Si", 0.3764, 0.1264, 0.2134], ["Ge", 0.1236, 0.8736, 0.2134], ["Si", 0.3764, 0.6264, 0.2134], ["Ge", 0.6236, 0.3736, 0.2134], ["Si", 0.8764, 0.1264, 0.2134], ["Ge", 0.6236, 0.8736, 0.2134], ["Si", 0.8764, 0.6264, 0.2134], ["Si", 0.9986, 0.2486, 0.17], ["Ge", 0.2514, 0.0014, 0.17], ["Si", 0.9986, 0.7486, 0.17], ["Ge", 0.2514, 0.5014, 0.17], ["Si", 0.4986, 0.2486, 0.17], ["Ge", 0.7514, 0.0014, 0.17], ["Si", 0.4986, 0.7486, 0.17], ["Ge", 0.7514, 0.5014, 0.17], ["Si", 0.1236, 0.1264, 0.1275], ["Si", 0.3764, 0.3736, 0.1275], ["Si", 0.1236, 0.6264, 0.1275], ["Si", 0.3764, 0.8736, 0.1275], ["Si", 0.6236, 0.1264, 0.1275], ["Si", 0.8764, 0.3736, 0.1275], ["Si", 0.6236, 0.6264, 0.1275], ["Si", 0.8764, 0.8736, 0.1275], ["Si", 0.9958, 0.0026, 0.0861], ["Si", 0.2575, 0.2454, 0.0859], ["Si", 0.9974, 0.5009, 0.0868], ["Si", 0.2525, 0.7479, 0.0839], ["Si", 0.4993, 0.998, 0.0849], ["Si", 0.7452, 0.2562, 0.0863], ["Si", 0.4928, 0.5037, 0.0842], ["Si", 0.7549, 0.746, 0.0856], ["Ge", 0.1266, 0.374, 0.048], ["Si", 0.3787, 0.1215, 0.0408], ["Ge", 0.1081, 0.8614, 0.044], ["Si", 0.3826, 0.6336, 0.0378], ["Ge", 0.6055, 0.3649, 0.0423], ["Si", 0.8802, 0.1431, 0.0463], ["Ge", 0.6247, 0.8658, 0.0437], ["Si", 0.8764, 0.6204, 0.0422], ["Si", 0.0247, 0.2409, 0.0029], ["Ge", 0.2205, 0.0083, 0.0053], ["Si", 0.0157, 0.7167, 0.9969], ["Ge", 0.2321, 0.5106, 0.0016], ["Si", 0.5206, 0.2145, 0.9941], ["Ge", 0.7439, 0.0205, 0.009], ["Si", 0.533, 0.7328, 0.9935], ["Ge", 0.7262, 0.5058, 0.0032], ["O", 0.833, 0.4453, 0.87], ["Ti", 0.946, 0.7171, 0.5736], ["O", 0.5619, 0.32, 0.787], ["O", 0.265, 0.4825, 0.5143], ["O", 0.8278, 0.5695, 0.5868], ["O", 0.3566, 0.2923, 0.5589], ["Ti", 0.7165, 0.5877, 0.5397], ["Ti", 0.742, 0.4408, 0.6127], ["O", 0.7277, 0.9557, 0.82], ["O", 0.5667, 0.5496, 0.8277], ["O", 0.7831, 0.8525, 0.6619], ["O", 0.2362, 0.9564, 0.9541], ["O", 0.9477, 0.9926, 0.4772], ["O", 0.3468, 0.5885, 0.6132], ["Ti", 0.0255, 0.6964, 0.7897], ["O", 0.639, 0.3128, 0.8814], ["Ti", 0.7179, 0.2974, 0.5228], ["O", 0.2938, 0.3587, 0.7889], ["O", 0.631, 0.1184, 0.9872], ["O", 0.4263, 0.029, 0.9044], ["O", 0.8193, 0.7089, 0.5258], ["Ti", 0.7169, 0.1293, 0.6003], ["Ti", 0.8518, 0.2606, 0.6845], ["O", 0.1859, 0.6172, 0.6585], ["O", 0.4964, 0.7954, 0.8535], ["O", 0.3416, 0.0991, 0.6593], ["O", 0.6724, 0.5, 0.7273], ["O", 0.9719, 0.0779, 0.809], ["O", 0.405, 0.1251, 0.7568], ["O", 0.4768, 0.467, 0.473], ["O", 0.8262, 0.9197, 0.7392], ["O", 0.9306, 0.8275, 0.8163], ["O", 0.0094, 0.6313, 0.843], ["O", 0.1916, 0.4215, 0.7081], ["Ti", 0.2579, 0.0411, 0.9067], ["O", 0.9856, 0.3162, 0.6589], ["Ti", 0.98, 0.4732, 0.8362], ["O", 0.286, 0.9207, 0.7168], ["O", 0.4233, 0.5116, 0.7023], ["O", 0.7803, 0.2952, 0.5811], ["Ti", 0.382, 0.3613, 0.5067], ["O", 0.571, 0.6681, 0.5564], ["Ti", 0.3, 0.4849, 0.6649], ["O", 0.96, 0.7646, 0.9539], ["O", 0.4316, 0.01, 0.5513], ["O", 0.0414, 0.5407, 0.4695], ["O", 0.633, 0.9608, 0.6051], ["O", 0.3087, 0.2635, 0.4694], ["Ti", 0.6263, 0.8784, 0.6538], ["O", 0.7876, 0.8207, 0.4567], ["O", 0.0995, 0.236, 0.7379], ["O", 0.2297, 0.8593, 0.6288], ["O", 0.3774, 0.8796, 0.4386], ["O", 0.8554, 0.201, 0.9009], ["Ti", 0.783, 0.8399, 0.7841], ["O", 0.8757, 0.3554, 0.7336], ["O", 0.4799, 0.2487, 0.9476], ["Ti", 0.1513, 0.3847, 0.7638], ["Ti", 0.5158, 0.6964, 0.8084], ["Ti", 0.7873, 0.3424, 0.9104], ["O", 0.5249, 0.7599, 0.628], ["O", 0.9329, 0.9666, 0.8807], ["Ti", 0.831, 0.5256, 0.7395], ["O", 0.4993, 0.8101, 0.953], ["O", 0.7596, 0.2224, 0.4735], ["Zr", 0.3987, 0.2489, 0.6155], ["Ti", 0.5205, 0.1824, 0.8949], ["O", 0.3342, 0.7685, 0.5639], ["Ti", 0.8682, 0.8745, 0.9244], ["Ti", 0.1263, 0.2636, 0.6809], ["Zr", 0.555, 0.0756, 0.5153], ["O", 0.6398, 0.752, 0.7789], ["O", 0.0286, 0.3205, 0.8047], ["Ti", 0.0475, 0.6861, 0.6813], ["O", 0.5631, 0.9842, 0.692], ["Zr", 0.5039, 0.8479, 0.5683], ["O", 0.6176, 0.4638, 0.5766], ["Ti", 0.2029, 0.9657, 0.6701], ["Zr", 0.8047, 0.0917, 0.8511], ["Zr", 0.6793, 0.41, 0.824], ["Zr", 0.5595, 0.8885, 0.8991], ["Ti", 0.2271, 0.7142, 0.6005], ["O", 0.6278, 0.8976, 0.5221], ["O", 0.0952, 0.096, 0.6684], ["O", 0.1456, 0.8389, 0.7976], ["O", 0.1286, 0.1219, 0.4435], ["O", 0.794, 0.2329, 0.8092], ["O", 0.6328, 0.6304, 0.4436], ["O", 0.7246, 0.3479, 0.6621], ["O", 0.8242, 0.9753, 0.9646], ["O", 0.2447, 0.3263, 0.643], ["O", 0.7706, 0.42, 0.9602], ["O", 0.3749, 0.7171, 0.7769], ["Ti", 0.0415, 0.9463, 0.8331], ["O", 0.4287, 0.2104, 0.85], ["O", 0.1329, 0.6994, 0.7354], ["O", 0.5134, 0.2608, 0.6949], ["O", 0.08, 0.4185, 0.8793], ["O", 0.8853, 0.3833, 0.4362], ["O", 0.921, 0.8756, 0.5627], ["O", 0.7276, 0.8177, 0.9065], ["O", 0.104, 0.6687, 0.5531], ["O", 0.2342, 0.7129, 0.4697], ["O", 0.4587, 0.4143, 0.6347], ["O", 0.1785, 0.97, 0.8651], ["Zr", 0.8992, 0.9756, 0.6875], ["O", 0.884, 0.1356, 0.7227], ["O", 0.1135, 0.1267, 0.9952], ["Ti", 0.4548, 0.1076, 0.7033], ["O", 0.1222, 0.6219, 0.9861], ["Ti", 0.5175, 0.5844, 0.6082], ["O", 0.2099, 0.1974, 0.9107], ["O", 0.6355, 0.5497, 0.6477], ["O", 0.7483, 0.4539, 0.5085], ["O", 0.0667, 0.5238, 0.7814], ["O", 0.8797, 0.685, 0.7616], ["Ti", 0.5644, 0.43, 0.6894], ["Ti", 0.2508, 0.8004, 0.7553], ["Ti", 0.9293, 0.2225, 0.7742], ["O", 0.9314, 0.5795, 0.6933], ["O", 0.2497, 0.4311, 0.9545], ["O", 0.0104, 0.3144, 0.9596], ["O", 0.536, 0.0536, 0.456], ["O", 0.556, 0.2687, 0.5175], ["O", 0.0095, 0.7216, 0.6239], ["O", 0.6269, 0.6229, 0.9833], ["O", 0.8169, 0.1122, 0.6469], ["Ti", 0.1409, 0.3428, 0.9232], ["O", 0.0505, 0.8702, 0.6864], ["O", 0.6428, 0.0655, 0.8879], ["Zr", 0.8168, 0.9031, 0.5111], ["Ti", 0.4193, 0.2501, 0.7947], ["Ti", 0.1624, 0.6008, 0.5021], ["O", 0.732, 0.0999, 0.5419], ["O", 0.8258, 0.4853, 0.7965], ["O", 0.5712, 0.1876, 0.6085]]}, "structure_after_r2scan": {"lattice_angstrom": [[10.99, 0.0, 0.0], [0.0, 10.99, 0.0], [0.0, 0.0, 32.329]], "sites_fractional": [["Si", 0.0179, 0.0284, 0.4307], ["Si", 0.2347, 0.2196, 0.4256], ["Si", 0.9838, 0.4881, 0.4248], ["Si", 0.2796, 0.7746, 0.4245], ["Si", 0.4737, 0.9793, 0.4165], ["Si", 0.7864, 0.2755, 0.4258], ["Si", 0.5284, 0.5278, 0.4285], ["Si", 0.7287, 0.73, 0.4204], ["Ge", 0.1297, 0.3739, 0.3863], ["Si", 0.3688, 0.124, 0.3791], ["Ge", 0.1178, 0.8739, 0.3882], ["Si", 0.384, 0.6284, 0.3846], ["Ge", 0.6248, 0.3723, 0.3875], ["Si", 0.8833, 0.1289, 0.3844], ["Ge", 0.6205, 0.8692, 0.3793], ["Si", 0.8762, 0.6251, 0.3822], ["Si", 0.0031, 0.2519, 0.3403], ["Ge", 0.2424, 0.9953, 0.3392], ["Si", 0.9998, 0.7505, 0.3409], ["Ge", 0.2544, 0.5021, 0.3416], ["Si", 0.5002, 0.2511, 0.3408], ["Ge", 0.754, 0.0035, 0.3407], ["Si", 0.4971, 0.7465, 0.3375], ["Ge", 0.7491, 0.4977, 0.3401], ["Si", 0.1236, 0.1264, 0.2975], ["Si", 0.3764, 0.3736, 0.2975], ["Si", 0.1236, 0.6264, 0.2975], ["Si", 0.3764, 0.8736, 0.2975], ["Si", 0.6236, 0.1264, 0.2975], ["Si", 0.8764, 0.3736, 0.2975], ["Si", 0.6236, 0.6264, 0.2975], ["Si", 0.8764, 0.8736, 0.2975], ["Si", 0.9986, 0.0014, 0.2559], ["Si", 0.2514, 0.2486, 0.2559], ["Si", 0.9986, 0.5014, 0.2559], ["Si", 0.2514, 0.7486, 0.2559], ["Si", 0.4986, 0.0014, 0.2559], ["Si", 0.7514, 0.2486, 0.2559], ["Si", 0.4986, 0.5014, 0.2559], ["Si", 0.7514, 0.7486, 0.2559], ["Ge", 0.1236, 0.3736, 0.2134], ["Si", 0.3764, 0.1264, 0.2134], ["Ge", 0.1236, 0.8736, 0.2134], ["Si", 0.3764, 0.6264, 0.2134], ["Ge", 0.6236, 0.3736, 0.2134], ["Si", 0.8764, 0.1264, 0.2134], ["Ge", 0.6236, 0.8736, 0.2134], ["Si", 0.8764, 0.6264, 0.2134], ["Si", 0.9986, 0.2486, 0.17], ["Ge", 0.2514, 0.0014, 0.17], ["Si", 0.9986, 0.7486, 0.17], ["Ge", 0.2514, 0.5014, 0.17], ["Si", 0.4986, 0.2486, 0.17], ["Ge", 0.7514, 0.0014, 0.17], ["Si", 0.4986, 0.7486, 0.17], ["Ge", 0.7514, 0.5014, 0.17], ["Si", 0.1236, 0.1264, 0.1275], ["Si", 0.3764, 0.3736, 0.1275], ["Si", 0.1236, 0.6264, 0.1275], ["Si", 0.3764, 0.8736, 0.1275], ["Si", 0.6236, 0.1264, 0.1275], ["Si", 0.8764, 0.3736, 0.1275], ["Si", 0.6236, 0.6264, 0.1275], ["Si", 0.8764, 0.8736, 0.1275], ["Si", 0.9958, 0.0032, 0.0859], ["Si", 0.257, 0.2464, 0.0858], ["Si", 0.9974, 0.5009, 0.0869], ["Si", 0.2521, 0.7487, 0.0842], ["Si", 0.4996, 0.9984, 0.0847], ["Si", 0.7455, 0.2559, 0.0864], ["Si", 0.4932, 0.5029, 0.0843], ["Si", 0.7544, 0.7472, 0.0859], ["Ge", 0.127, 0.3754, 0.0475], ["Si", 0.3787, 0.1231, 0.0403], ["Ge", 0.1098, 0.8641, 0.0436], ["Si", 0.383, 0.6343, 0.0381], ["Ge", 0.6081, 0.3662, 0.0419], ["Si", 0.8804, 0.1442, 0.0456], ["Ge", 0.6263, 0.8676, 0.0431], ["Si", 0.8764, 0.6218, 0.0427], ["Si", 0.0262, 0.2416, 0.0027], ["Ge", 0.2211, 0.0112, 0.0048], ["Si", 0.0161, 0.7179, 0.9983], ["Ge", 0.2322, 0.5143, 0.0021], ["Si", 0.5222, 0.2158, 0.9948], ["Ge", 0.7442, 0.0229, 0.0084], ["Si", 0.534, 0.7324, 0.9945], ["Ge", 0.7275, 0.5093, 0.0038], ["O", 0.8425, 0.4454, 0.8702], ["Ti", 0.9498, 0.7209, 0.5743], ["O", 0.5682, 0.3262, 0.7894], ["O", 0.2597, 0.487, 0.5113], ["O", 0.8336, 0.5716, 0.5854], ["O", 0.3589, 0.3023, 0.5566], ["Ti", 0.7245, 0.5916, 0.5386], ["Ti", 0.7444, 0.4487, 0.6127], ["O", 0.7365, 0.9631, 0.8178], ["O", 0.5751, 0.5571, 0.8291], ["O", 0.7781, 0.8672, 0.6617], ["O", 0.2352, 0.9582, 0.9528], ["O", 0.9536, 0.9897, 0.4741], ["O", 0.3553, 0.5993, 0.6108], ["Ti", 0.0335, 0.6954, 0.7889], ["O", 0.6469, 0.3162, 0.8823], ["Ti", 0.718, 0.3015, 0.5217], ["O", 0.3, 0.3633, 0.7883], ["O", 0.629, 0.1167, 0.9852], ["O", 0.4317, 0.0345, 0.9063], ["O", 0.8354, 0.7067, 0.5237], ["Ti", 0.7148, 0.1435, 0.601], ["Ti", 0.8638, 0.2675, 0.6839], ["O", 0.1857, 0.6196, 0.655], ["O", 0.5035, 0.8043, 0.8536], ["O", 0.3208, 0.1368, 0.666], ["O", 0.679, 0.5081, 0.7272], ["O", 0.9791, 0.0775, 0.8079], ["O", 0.4114, 0.1314, 0.7589], ["O", 0.4747, 0.4731, 0.4714], ["O", 0.8385, 0.9197, 0.7386], ["O", 0.9369, 0.8252, 0.8163], ["O", 0.0197, 0.6292, 0.8416], ["O", 0.2083, 0.4194, 0.7069], ["Ti", 0.2626, 0.0447, 0.9069], ["O", 0.0032, 0.312, 0.6599], ["Ti", 0.9889, 0.4704, 0.8358], ["O", 0.2855, 0.9208, 0.7165], ["O", 0.4282, 0.5295, 0.7], ["O", 0.7793, 0.3068, 0.5812], ["Ti", 0.3801, 0.3682, 0.5038], ["O", 0.5842, 0.6807, 0.5555], ["Ti", 0.3013, 0.493, 0.663], ["O", 0.9589, 0.7678, 0.9553], ["O", 0.4415, 0.0169, 0.5472], ["O", 0.0376, 0.5458, 0.4683], ["O", 0.6359, 0.9736, 0.6034], ["O", 0.3097, 0.2674, 0.4668], ["Ti", 0.623, 0.8943, 0.6528], ["O", 0.7903, 0.8149, 0.4549], ["O", 0.1139, 0.2343, 0.7354], ["O", 0.233, 0.8666, 0.6272], ["O", 0.3772, 0.8818, 0.4374], ["O", 0.8622, 0.2024, 0.9014], ["Ti", 0.7919, 0.8443, 0.7842], ["O", 0.8842, 0.3562, 0.734], ["O", 0.4827, 0.2548, 0.948], ["Ti", 0.1591, 0.3837, 0.7618], ["Ti", 0.5243, 0.7037, 0.8095], ["Ti", 0.7954, 0.3451, 0.9115], ["O", 0.5292, 0.7735, 0.6259], ["O", 0.9372, 0.9674, 0.8799], ["Ti", 0.8386, 0.5264, 0.7402], ["O", 0.5005, 0.8095, 0.9533], ["O", 0.7556, 0.2231, 0.4723], ["Zr", 0.3958, 0.2643, 0.6134], ["Ti", 0.525, 0.1868, 0.8966], ["O", 0.3458, 0.7801, 0.5608], ["Ti", 0.8711, 0.8769, 0.9249], ["Ti", 0.1481, 0.2539, 0.6791], ["Zr", 0.5629, 0.085, 0.5111], ["O", 0.649, 0.7553, 0.7794], ["O", 0.0356, 0.3196, 0.8028], ["Ti", 0.0491, 0.6814, 0.6806], ["O", 0.5524, 0.004, 0.6882], ["Zr", 0.5178, 0.8603, 0.5656], ["O", 0.6188, 0.4747, 0.5759], ["Ti", 0.1927, 0.9591, 0.6714], ["Zr", 0.8095, 0.0939, 0.8529], ["Zr", 0.6855, 0.4164, 0.8263], ["Zr", 0.5627, 0.8917, 0.9014], ["Ti", 0.2412, 0.7246, 0.5965], ["O", 0.6424, 0.9098, 0.52], ["O", 0.085, 0.0883, 0.6681], ["O", 0.1504, 0.8383, 0.7969], ["O", 0.1305, 0.1231, 0.4414], ["O", 0.8011, 0.2338, 0.8098], ["O", 0.6334, 0.6297, 0.4413], ["O", 0.7361, 0.3585, 0.662], ["O", 0.8239, 0.9831, 0.9623], ["O", 0.2405, 0.3463, 0.6371], ["O", 0.773, 0.4235, 0.9602], ["O", 0.3852, 0.7217, 0.7767], ["Ti", 0.0471, 0.9476, 0.8335], ["O", 0.431, 0.216, 0.8518], ["O", 0.143, 0.6977, 0.7344], ["O", 0.5168, 0.2787, 0.6981], ["O", 0.0888, 0.4162, 0.8778], ["O", 0.8846, 0.3834, 0.4361], ["O", 0.9254, 0.8776, 0.5621], ["O", 0.7314, 0.8213, 0.9056], ["O", 0.1112, 0.6761, 0.5546], ["O", 0.2316, 0.7161, 0.4684], ["O", 0.4615, 0.4231, 0.6344], ["O", 0.1856, 0.9784, 0.863], ["Zr", 0.9032, 0.983, 0.6866], ["O", 0.8859, 0.1396, 0.7224], ["O", 0.1135, 0.1278, 0.9928], ["Ti", 0.4518, 0.1289, 0.7048], ["O", 0.1216, 0.6236, 0.9855], ["Ti", 0.525, 0.5968, 0.607], ["O", 0.2178, 0.2011, 0.9122], ["O", 0.6393, 0.5603, 0.6469], ["O", 0.7502, 0.459, 0.5072], ["O", 0.0724, 0.5226, 0.7793], ["O", 0.8896, 0.6859, 0.7597], ["Ti", 0.5663, 0.4445, 0.6901], ["Ti", 0.2577, 0.8005, 0.7553], ["Ti", 0.9316, 0.2209, 0.7746], ["O", 0.9392, 0.5693, 0.6928], ["O", 0.2503, 0.436, 0.954], ["O", 0.0125, 0.3168, 0.9591], ["O", 0.5397, 0.0568, 0.4526], ["O", 0.5568, 0.2775, 0.5155], ["O", 0.9924, 0.7239, 0.6267], ["O", 0.6287, 0.6245, 0.9823], ["O", 0.8194, 0.1215, 0.6464], ["Ti", 0.1446, 0.3452, 0.9241], ["O", 0.0522, 0.8673, 0.6866], ["O", 0.6469, 0.0684, 0.8874], ["Zr", 0.8287, 0.8966, 0.5076], ["Ti", 0.4258, 0.2565, 0.7968], ["Ti", 0.158, 0.6062, 0.5009], ["O", 0.7289, 0.1199, 0.5429], ["O", 0.8318, 0.4866, 0.7967], ["O", 0.5683, 0.199, 0.6114]]}, "definitions": "The barrier for holes is the channel's valence edge less the insulator's, and that for electrons is the insulator's conduction edge less the channel's. By our own rule, the glass's valence edge passes over one filled level for every 20 anions, which in oxides usually puts it 0.2 to 0.7 eV under the highest, and with nitrogen can put it further. Its conduction edge passes over up to as many empty levels that are spread over fewer than ten atoms.", "run_times": ["r²SCAN and HSE06 on the channel's crystal in our DFT code (8 atoms): 120 s on 16 vCPUs (Intel Xeon).", "melt, quench and vibrations of the glass with PET-MAD, 6 runs (105 atoms): 916 to 2,461 s each on 4 vCPUs (AMD EPYC, Intel Xeon).", "r²SCAN relaxation of the glass in our DFT code, 6 runs (105 atoms): 199 to 940 s each on 16 vCPUs (AMD EPYC, Intel Xeon).", "levels of the glass in our DFT code, once with HSE06 and twice with dielectric-dependent PBE0, 6 runs (105 atoms): 274 to 733 s each on 16 vCPUs (AMD EPYC, Intel Xeon).", "melt and quench of the insulator on the channel with PET-MAD, 10 runs (224 atoms): 690 to 1,051 s each on 16 vCPUs (AMD EPYC, Intel Xeon).", "r²SCAN relaxation of the stack in our DFT code, 10 runs (224 atoms): 220 to 467 s each on 16 vCPUs (AMD EPYC, Intel Xeon)."]}